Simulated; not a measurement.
{"formula": "AuSiTe", "space_group": "Pnma", "property": "plasma frequency and Fermi velocity", "method": {"name": "r²SCAN+rVV10", "program": "The DFT code and BoltzTraP2 26.3.1", "known_error": "In our tests on 28 metals, its plasma frequencies missed the measured ones by 13% in the median and were mostly too high, most of all in the magnets Fe and FeSn, at 1.7 and 2.6 times the measured."}, "notes": ["BoltzTraP2 interpolated the bands from 315 irreducible k-points. The sums over the Fermi surface are at 300 K, without spin–orbit coupling. The plasma frequency is Drude's, unscreened. All electrons are taken to have one mean free path λ, which isn't calculated. Correlations that make electrons heavier are left out."], "structure": {"cell": {"a": 6.353, "b": 4.106, "c": 11.929}, "sites": [["Au", "4c", 0.0594, 0.25, 0.0684], ["Si", "4c", 0.3338, 0.25, 0.655], ["Te", "4c", 0.4348, 0.25, 0.8593]], "relaxed_in": "r²SCAN+rVV10", "starting_structure": "a calculated one from the Open Quantum Materials Database"}, "values": {"plasma_frequency_eV": 3.75, "rms_fermi_velocity_1e5_m_per_s": 8.55, "resistivity_times_mean_free_path_1e-16_ohm_m2": 32.4, "lowest_plasma_frequency_eV": 1.38, "highest_plasma_frequency_eV": 6.06, "resistivity_times_mean_free_path_along_best_axis_1e-16_ohm_m2": 12.5, "resistivity_times_mean_free_path_along_worst_axis_1e-16_ohm_m2": 200}, "ground_state": {"method": "r²SCAN+rVV10", "program": "dft", "energy_above_hull_meV_per_atom": 73, "magnetic_order": "none"}, "notes_on_the_results": {"notes": ["The plasma frequency is 6.06 eV along b, 1.84 along c and 1.38 along a, with a root mean square of 3.75. On their own k-mesh, these sums have 0.19 states per eV and atom at the Fermi level.", "The resistivity times λ is 12.5 × 10⁻¹⁶ Ω m² along b, 129 along c and 200 along a, with a harmonic mean of 32.4."]}, "run_times": {"this_property": ["r²SCAN+rVV10 single point with band energies, 5 runs (12 atoms, 168 k-points): from 13 s (bands at 54 k-points) to 27 s (bands at 320 k-points) on 16 vCPUs (AMD EPYC), summing to 97 s.", "BoltzTraP2, band interpolation and Boltzmann transport, 3 runs (12 atoms, 6 bands): from 3 s (132 irreducible k-points) to 5 s (315 irreducible k-points) on 4 vCPUs (AMD EPYC), summing to 12 s.", "Together these used 27 vCPU-minutes."]}}